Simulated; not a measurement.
{"formula": "Ce3PS2", "space_group": "Immm", "property": "band gap", "method": {"name": "HSE06, without phonons or spin–orbit coupling", "program": "dft", "known_error": "In our tests HSE06 left no gap in two magnets that are measured to have one of about 1 eV or more."}, "notes": ["The calculation keeps the crystal's symmetry, so it could miss a gap that needs orbitals or charges to order, or atoms to pair.", "The remaining notes are on the crystal's structure and ground state.", "r²SCAN leaves the 4f electron of trivalent Ce at the Fermi level, which can make an insulator a metal. A partly filled 4f shell has several states in r²SCAN, and a calculation can end in one that is up to 0.1 eV per atom above the lowest.", "r²SCAN can give a metal moments that are too large, or that the real one lacks, and can choose the wrong order."], "caution": "The crystal's structure or ground state is in some doubt; see the notes after the results.", "values": {"band_gap_eV": 0.0}, "structure": {"cell": {"a": 4.142, "b": 5.853, "c": 12.43}, "sites": [["Ce", "2a", 0, 0, 0], ["Ce", "4i", 0, 0, 0.336], ["P", "2d", 0.5, 0, 0.5], ["S", "4j", 0.5, 0, 0.1667]], "relaxed_in": "r²SCAN", "starting_structure": "a calculated one from the Alexandria database"}, "ground_state": {"method": "r²SCAN", "program": "dft", "energy_above_hull_meV_per_atom": 0, "band_gap_eV": 0.0, "magnetic_order": "antiferromagnetic", "kind_of_order_is_decided_in_this_method": false}, "notes_on_the_results": {"notes": ["The remaining notes are on the crystal's structure and ground state.", "The magnetic order is undecided, since the lowest states are too close to rank with confidence.", "An earlier run with moments ended about 21 meV per atom below the ground state that is given, in a state of the electrons that the final runs didn't find again. So the crystal's energy is probably too high by about that, and the differences between its magnetic orders are in doubt."]}, "run_times": {"this_property": ["HSE06 single point with band energies (12 atoms, 64 k-points, bands at 8 k-points, spin-polarised): 25 min on 16 vCPUs (Intel Xeon).", "PBEsol+U single point, 2 runs (12 atoms, 8 k-points, spin-polarised): 32 to 49 s each on 4 vCPUs (Intel Xeon).", "PBEsol+U search for the lowest filling of the orbitals (12 atoms, 8 k-points, spin-polarised, light settings): 94 s on 4 vCPUs (Intel Xeon).", "HSE06 single point with band energies, with its SCF unconverged, 2 runs (12 atoms, 64 k-points, bands at 8 k-points, spin-polarised): 7.0 to 11 min each on 32 vCPUs (Intel Xeon).", "Together these used 16 vCPU-hours."]}}